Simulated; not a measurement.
{"property": "hyperfine couplings of a paramagnetic defect, as ESR and ENDOR would see them", "host": "monoclinic ZrO₂", "formula": "ZrO2", "defect": "C on a site of O next to Sc on a site of Zr", "symbol": "C_O–Sc_Zr", "charge": 0, "spin_S": "1/2", "lies_on": "site 2 of O's 2 kinds (3 Zr at a mean 2.09 Å in the crystal)", "method": "Every coupling is calculated by DFT, and not measured, in the plane-wave PAW program VASP 6.6.1 (a patched build), with the tensors as in Szász, Hornos, Marsman and Gali (Phys. Rev. B 88, 075202). Each is under its method's name: the screened hybrid HSE06; DD-PBE0, an unscreened hybrid with a share of 1/ε∞ = 0.206 of exact exchange (with ε∞ from r²SCAN in our DFT code); the meta-GGA r²SCAN; or the GGA PBEsol. With less exact exchange a trapped carrier tends to spread further. The cell has 144 sites, on r²SCAN's lattice from our DFT code, with the Γ point alone, a cutoff of 400 eV and the PAW files C, O, Sc_sv and Zr_sv_GW. The starting structure and the spin came from an earlier search over sites, shapes and spins, in r²SCAN and HSE06 in our DFT code. HSE06 relaxed it at that spin, aiming at forces under 0.05 eV/Å. Each method was then made self-consistent at that one structure and spin, from HSE06's orbitals. The contact term includes VASP's perturbative term for the core's polarisation at C, O and Sc, which VASP finds with a GGA's potential in every method. It leaves out the frozen core's polarisation at Zr. The calculation is scalar-relativistic, with no spin–orbit coupling, and so has no g shift and no orbital term. It has no vibrations either. Nuclear spins, moments and abundances are from EasySpin's table, after Stone (IAEA INDC(NDS)-0658 and 0650).", "lab_check": "For nuclei other than transition-metal guests' own, the method passed its check against 73 measured couplings of 45 centres: HSE06's median error in a coupling's size was 7%, with 65 within 30%. DD-PBE0's was 7%, r²SCAN's 10% and PBEsol's 19%. HSE06's median error in 16 measured quadrupole couplings' sizes was 8%, and 58 of 71 centres had the point group of their source's model. Signs weren't checked, and many of the measured values were read from abstracts or from others' tables. Another 8 measured centres have no finished calculation.", "known_error": "In tests in HSE06 on a few centres, the largest coupling of the atom with the most spin changed by up to 7% in a cell twice as large (5 centres, in SiC, AlN, Si₃N₄ and HfO₂), by up to 3% with a higher cutoff and finer grids (9 centres), and by under 1% when relaxed further (10). In the first two of those tests, weaker couplings changed by up to 11% and 6%. All of those were at the Γ point. For five more centres in smaller cells of InGaZnO₄, In₂O₃ and ZnO, three of them at a mean-value point, the higher cutoff and finer grids changed none by over 4%. In narrower gaps the spin reaches further, and the errors are larger: for Se⁺ in Si, in PBEsol, 512 sites on a mesh changed the nearest Si's coupling by about 20%, and a weaker one by over a factor of two. Each PAW file was tested on a few small radicals or free ions, against all-electron X2C in PySCF in the same functional, with the coupling's operator by our own code. Each isotope below has VASP's error in a for the worst test with s-like spin, and for the worst with pure p or d spin, whose a comes from polarisation alone, where there was such a test. Those errors are percentages of the all-electron HSE06 value, and a positive one lies on the side away from zero. With p or d spin, much of r²SCAN's and PBEsol's difference from HSE06 in a is this error in the core's treatment, so b and the atoms' spins compare the functionals more fairly. The field gradients weren't tested in that way. Quadrupole couplings of B, Zn, Ga, Ge and In may be somewhat off. Searching 61 defects again, with three times the random moves, found a lower state at 7 of their 183 stable charges (4%).", "definitions": "Couplings are for H = S·A·I, with the state's whole spin S, and include the sign of the isotope's magnetic moment. The isotropic part a is the contact term. The axial part b is half of the dipolar principal value of largest size, so an axial tensor has a + 2b along its axis and a − b across it. At g = 2, 28.0 MHz splits a line by 1 mT. Vzz is the electric field gradient's principal value of largest size, and η is |Vxx − Vyy|/|Vzz|. In the methods other than HSE06, b and Vzz are from the principal values whose axes lie nearest to HSE06's. An atom's spin is the net spin, in electrons, of all the space that is nearer to it than to any other atom, so a vacancy's is shared among its neighbours. The parts by angular momentum are those within its PAW sphere, which misses much of a diffuse orbital and can take in some of a neighbour's. Places are in Å from the defect's middle. They and the axes are in the Cartesian frame of the primitive cell below. A small v is a vacancy.", "notes": ["In the search this charge was never the lowest, at any Fermi level in the gap, so it would be seen only out of equilibrium, as after light or irradiation.", "A small a of Zr is rough, and wasn't used in finding the point group. The couplings were calculated with VASP's fine grid doubled. "], "structure_in_HSE06": {"in_words": "One Sc lies on a 7-fold site of Zr, with 6 O at 2.07 to 2.26 Å and 1 C at 2.30 Å. One C lies between the sites, with 1 O at 1.41 Å, 3 Zr at 2.22 to 2.81 Å and 1 Sc at 2.30 Å. A 3-fold site of O is empty, 2.29 Å from the Sc and 1.01 Å from the C. Those two atoms are 2.30 Å apart.", "atoms_as_element_x_y_z_spin": ["Sc 0.68 -0.79 1.06 0.05", "C -0.50 0.73 -0.19 0.64", "O -0.65 0.86 1.21 0.09", "Zr -1.89 -1.04 -1.07 0.04", "O 1.31 -2.16 2.49 0.00", "Zr 0.99 1.63 -1.55 0.01", "O -1.11 -1.80 0.72 0.00", "O 1.71 -2.18 -0.19 0.00", "O 2.14 0.51 0.03 0.04", "O 1.62 0.46 2.70 0.00", "O 0.12 0.75 -3.28 0.00", "O -3.13 0.54 0.08 0.04", "O -0.64 -2.41 -1.92 0.01", "Zr -2.40 2.06 1.39 0.02", "O -0.65 2.87 -2.02 0.01", "O -2.60 0.46 -2.53 0.01"]}, "spin_on_all_atoms_by_element": {"HSE06": {"C": 0.64, "O": 0.23, "Sc": 0.05, "Zr": 0.08}, "DD-PBE0": {"C": 0.63, "O": 0.23, "Sc": 0.05, "Zr": 0.09}, "r²SCAN": {"C": 0.63, "O": 0.23, "Sc": 0.04, "Zr": 0.09}, "PBEsol": {"C": 0.57, "O": 0.26, "Sc": 0.04, "Zr": 0.13}}, "isotopes": {"¹³C": {"I": "1/2", "γ/2π_MHz/T": 10.708, "natural_abundance_percent": 1.07, "tests_on_radicals": {"with s-like spin": {"all_electron_a_in_HSE06_MHz": 288, "VASP's_error_percent": {"HSE06": 1, "r²SCAN": 9, "PBEsol": 5}}, "with pure p spin": {"all_electron_a_in_HSE06_MHz": 83.2, "VASP's_error_percent": {"HSE06": 5, "r²SCAN": 40, "PBEsol": 19}}, "VASP's_error_in_b_in_HSE06_percent": 3}}, "⁴⁵Sc": {"I": "7/2", "γ/2π_MHz/T": 10.359, "Q_barn": -0.22, "natural_abundance_percent": 100.0, "tests_on_radicals": {"with pure d spin": {"all_electron_a_in_HSE06_MHz": -230, "VASP's_error_percent": {"HSE06": 3, "r²SCAN": -24, "PBEsol": 4}}, "with s-like spin": {"all_electron_a_in_HSE06_MHz": 1569, "VASP's_error_percent": {"HSE06": -4, "r²SCAN": 1, "PBEsol": -4}}, "VASP's_error_in_b_in_HSE06_percent": 13}}, "¹⁷O": {"I": "5/2", "γ/2π_MHz/T": -5.774, "Q_barn": -0.0256, "natural_abundance_percent": 0.038, "tests_on_radicals": {"with s-like spin": {"all_electron_a_in_HSE06_MHz": -275, "VASP's_error_percent": {"HSE06": 3, "r²SCAN": 15, "PBEsol": 6}}, "with pure p spin": {"all_electron_a_in_HSE06_MHz": -58.8, "VASP's_error_percent": {"HSE06": 5, "r²SCAN": 69, "PBEsol": 19}}, "VASP's_error_in_b_in_HSE06_percent": 2}}, "⁹¹Zr": {"I": "5/2", "γ/2π_MHz/T": -3.975, "Q_barn": -0.176, "natural_abundance_percent": 11.22, "tests_on_radicals": {"with pure d spin": {"all_electron_a_in_HSE06_MHz": 241, "VASP's_error_percent": {"HSE06": 16, "r²SCAN": 58}}, "with s-like spin": {"all_electron_a_in_HSE06_MHz": -255, "VASP's_error_percent": {"HSE06": -12, "r²SCAN": -9, "PBEsol": -10}}, "VASP's_error_in_b_in_HSE06_percent": 0}}}, "about_the_shells": "No symmetry was imposed on the runs. The approximate point group has those of the crystal's operations that keep the nearby atoms within 0.07 Å (0.2 Å in a flexible network, if its bonds match), and the main spins and their couplings within 15%, in HSE06 or on a mesh if one was run. Spins and tensors are averaged over it, since the supercell and its k-point often have less symmetry than the defect. Where they split like nuclei by more than that, the group found is too low. A shell is the nuclei of one element that lie about as far from the defect's middle and whose principal values match within about 5% of the largest, by symmetry or by chance. Its values are their mean, and its place, neighbours and axis are those of one of them. Only the defect's own atoms, those with the most spin and the most strongly coupled are given, and none that lies nearly as close to the defect's image in the next cell. The values are for one frozen structure, whose spin can be gathered on fewer atoms than ESR finds. A real centre that hops or tunnels between like distortions shows their average, and one on another of the host's sites may differ.", "approximate_point_group": "C1", "shells": [{"nucleus": "¹³C", "count": 1, "role": "the defect's own and the one with the most spin in HSE06", "place_Å": "-0.50 0.73 -0.19", "neighbours": "1 O at 1.41 Å, 3 Zr at 2.22 to 2.81 Å and 1 Sc at 2.30 Å", "spin_on_each_atom": {"HSE06": 0.637, "DD-PBE0": 0.629, "r²SCAN": 0.631, "PBEsol": 0.572}, "spin_in_its_sphere_in_HSE06": {"s": 0.021, "p": 0.321}, "isotropic_a_MHz": {"HSE06": 73.5, "DD-PBE0": 69.2, "r²SCAN": 130, "PBEsol": 52.1}, "core's_part_of_a_in_HSE06_MHz": -67.8, "axial_b_MHz": {"HSE06": 58.6, "DD-PBE0": 58.1, "r²SCAN": 60.8, "PBEsol": 52.2}, "principal_values_in_HSE06_MHz": [191, 19.3, 10.6], "axis_of_b_in_HSE06": "0.96 -0.20 0.20"}, {"nucleus": "⁴⁵Sc", "count": 1, "role": "the defect's own", "place_Å": "0.68 -0.79 1.06", "from_the_nearest_atom_with_the_most_spin_Å": 2.3, "neighbours": "6 O at 2.07 to 2.26 Å and 1 C at 2.30 Å", "spin_on_each_atom": {"HSE06": 0.049, "DD-PBE0": 0.048, "r²SCAN": 0.044, "PBEsol": 0.038}, "spin_in_its_sphere_in_HSE06": {"s": 0.001, "p": 0.007, "d": 0.042}, "isotropic_a_MHz": {"HSE06": 1.39, "DD-PBE0": 1.22, "r²SCAN": 6.07, "PBEsol": -0.61}, "core's_part_of_a_in_HSE06_MHz": -7.1, "axial_b_MHz": {"HSE06": 8.25, "DD-PBE0": 8.05, "r²SCAN": 7.73, "PBEsol": 6.24}, "principal_values_in_HSE06_MHz": [17.9, -8.79, -4.92], "axis_of_b_in_HSE06": "0.26 -0.29 0.92", "quadrupole_coupling_eQVzz/h_MHz": {"HSE06": 16.3, "DD-PBE0": 16.4, "r²SCAN": 16.9, "PBEsol": 16.1}, "η_in_HSE06": 0.85}, {"nucleus": "¹⁷O", "count": 1, "place_Å": "-0.65 0.86 1.21", "from_the_nearest_atom_with_the_most_spin_Å": 1.41, "neighbours": "1 C at 1.41 Å, 1 Sc at 2.12 Å and 2 Zr at 2.14 to 2.76 Å", "spin_on_each_atom": {"HSE06": 0.09, "DD-PBE0": 0.091, "r²SCAN": 0.091, "PBEsol": 0.102}, "spin_in_its_sphere_in_HSE06": {"s": 0.001, "p": 0.06}, "isotropic_a_MHz": {"HSE06": -7.99, "DD-PBE0": -7.25, "r²SCAN": -18.9, "PBEsol": -2.61}, "core's_part_of_a_in_HSE06_MHz": 11.3, "axial_b_MHz": {"HSE06": -14.9, "DD-PBE0": -15.1, "r²SCAN": -14.1, "PBEsol": -16.0}, "principal_values_in_HSE06_MHz": [-37.8, 7.97, 5.92], "axis_of_b_in_HSE06": "0.97 -0.10 0.21", "quadrupole_coupling_eQVzz/h_MHz": {"HSE06": -7.76, "DD-PBE0": -7.69, "r²SCAN": -7.68, "PBEsol": -7.03}, "η_in_HSE06": 0.76}, {"nucleus": "¹⁷O", "count": 1, "place_Å": "2.14 0.51 0.03", "from_the_nearest_atom_with_the_most_spin_Å": 2.66, "neighbours": "3 Zr at 2.15 to 2.25 Å and 1 Sc at 2.21 Å", "spin_on_each_atom": {"HSE06": 0.043, "DD-PBE0": 0.044, "r²SCAN": 0.043, "PBEsol": 0.045}, "spin_in_its_sphere_in_HSE06": {"s": 0.003, "p": 0.029}, "isotropic_a_MHz": {"HSE06": -20.9, "DD-PBE0": -20.3, "r²SCAN": -23.0, "PBEsol": -17.1}, "core's_part_of_a_in_HSE06_MHz": 4.7, "axial_b_MHz": {"HSE06": -6.24, "DD-PBE0": -6.25, "r²SCAN": -6.43, "PBEsol": -6.3}, "principal_values_in_HSE06_MHz": [-33.4, -14.8, -14.5], "axis_of_b_in_HSE06": "0.99 0.04 0.16", "quadrupole_coupling_eQVzz/h_MHz": {"HSE06": 0.82, "DD-PBE0": 0.81, "r²SCAN": 0.78, "PBEsol": 0.79}, "η_in_HSE06": 0.63}, {"nucleus": "¹⁷O", "count": 1, "place_Å": "-3.13 0.54 0.08", "from_the_nearest_atom_with_the_most_spin_Å": 2.64, "neighbours": "4 Zr at 2.12 to 2.30 Å", "spin_on_each_atom": {"HSE06": 0.037, "DD-PBE0": 0.037, "r²SCAN": 0.037, "PBEsol": 0.039}, "spin_in_its_sphere_in_HSE06": {"s": 0.002, "p": 0.022}, "isotropic_a_MHz": {"HSE06": -19.7, "DD-PBE0": -19.2, "r²SCAN": -21.7, "PBEsol": -15.9}, "core's_part_of_a_in_HSE06_MHz": 3.52, "axial_b_MHz": {"HSE06": -4.88, "DD-PBE0": -4.91, "r²SCAN": -5.15, "PBEsol": -4.96}, "principal_values_in_HSE06_MHz": [-29.5, -14.9, -14.8], "axis_of_b_in_HSE06": "0.89 0.35 -0.29", "quadrupole_coupling_eQVzz/h_MHz": {"HSE06": -0.79, "DD-PBE0": -0.79, "r²SCAN": -0.76, "PBEsol": -0.78}, "η_in_HSE06": 0.57}, {"nucleus": "⁹¹Zr", "count": 1, "place_Å": "0.99 1.63 -1.55", "from_the_nearest_atom_with_the_most_spin_Å": 2.22, "neighbours": "6 O at 2.11 to 2.29 Å and 1 C at 2.22 Å", "spin_on_each_atom": {"HSE06": 0.015, "DD-PBE0": 0.017, "r²SCAN": 0.016, "PBEsol": 0.027}, "spin_in_its_sphere_in_HSE06": {"s": 0.003, "p": 0.001, "d": 0.006, "f": 0.001}, "isotropic_a_MHz": {"HSE06": -20.6, "DD-PBE0": -22.4, "r²SCAN": -20.0, "PBEsol": -33.8}, "axial_b_MHz": {"HSE06": -3.49, "DD-PBE0": -3.65, "r²SCAN": -3.76, "PBEsol": -4.8}, "principal_values_in_HSE06_MHz": [-27.6, -18.7, -15.5], "axis_of_b_in_HSE06": "-0.47 -0.59 0.65", "quadrupole_coupling_eQVzz/h_MHz": {"HSE06": -35.6, "DD-PBE0": -35.4, "r²SCAN": -34.2, "PBEsol": -33.5}, "η_in_HSE06": 0.58}, {"nucleus": "⁹¹Zr", "count": 1, "place_Å": "-1.89 -1.04 -1.07", "from_the_nearest_atom_with_the_most_spin_Å": 2.41, "neighbours": "6 O at 2.04 to 2.34 Å and 1 C at 2.41 Å", "spin_on_each_atom": {"HSE06": 0.036, "DD-PBE0": 0.038, "r²SCAN": 0.04, "PBEsol": 0.053}, "spin_in_its_sphere_in_HSE06": {"s": 0.005, "p": 0.001, "d": 0.021, "f": 0.001}, "isotropic_a_MHz": {"HSE06": -17.0, "DD-PBE0": -18.2, "r²SCAN": -17.7, "PBEsol": -27.0}, "axial_b_MHz": {"HSE06": -3.85, "DD-PBE0": -4.02, "r²SCAN": -4.16, "PBEsol": -5.11}, "principal_values_in_HSE06_MHz": [-24.7, -14.2, -12.2], "axis_of_b_in_HSE06": "0.39 0.83 0.40", "quadrupole_coupling_eQVzz/h_MHz": {"HSE06": -29.2, "DD-PBE0": -29.2, "r²SCAN": -29.9, "PBEsol": -29.5}, "η_in_HSE06": 0.84}, {"nucleus": "¹⁷O", "count": 1, "place_Å": "-0.65 2.87 -2.02", "from_the_nearest_atom_with_the_most_spin_Å": 2.82, "neighbours": "3 Zr at 2.01 to 2.11 Å", "spin_on_each_atom": {"HSE06": 0.014, "DD-PBE0": 0.014, "r²SCAN": 0.013, "PBEsol": 0.013}, "spin_in_its_sphere_in_HSE06": {"s": 0.001, "p": 0.011}, "isotropic_a_MHz": {"HSE06": -7.07, "DD-PBE0": -6.74, "r²SCAN": -6.66, "PBEsol": -5.13}, "core's_part_of_a_in_HSE06_MHz": 1.77, "axial_b_MHz": {"HSE06": -2.45, "DD-PBE0": -2.4, "r²SCAN": -2.32, "PBEsol": -2.07}, "principal_values_in_HSE06_MHz": [-12.0, -4.7, -4.54], "axis_of_b_in_HSE06": "0.17 0.82 -0.55", "quadrupole_coupling_eQVzz/h_MHz": {"HSE06": 0.92, "DD-PBE0": 0.88, "r²SCAN": 0.75, "PBEsol": 0.74}, "η_in_HSE06": 0.71}], "agreement_between_methods": {"about": "Each is against HSE06. The overlap is 1 − Σ|s − s′|/Σ(|s| + |s′|) over all atoms, and is 1 where their spins are the same. The counts and the mean are over the shells above that have a principal value of 5 MHz or more in HSE06, and the mean is of the changes' sizes, in the principal value whose axis lies nearest to that of HSE06's largest. DD-PBE0 has nearly HSE06's share of exact exchange in this host, so their agreement is little test.", "DD-PBE0": {"overlap_of_the_atoms'_spins": 0.99, "shells_with_the_same_sign_of_a": "8 of 8", "same_strongest_shell": true, "mean_change_in_the_largest_principal_value_percent": 3}, "r²SCAN": {"overlap_of_the_atoms'_spins": 0.98, "shells_with_the_same_sign_of_a": "8 of 8", "same_strongest_shell": true, "mean_change_in_the_largest_principal_value_percent": 13}, "PBEsol": {"overlap_of_the_atoms'_spins": 0.92, "shells_with_the_same_sign_of_a": "7 of 8", "same_strongest_shell": true, "mean_change_in_the_largest_principal_value_percent": 27}}, "host_crystal": {"space_group": "P2_1/c", "primitive_cell_Å": ["5.1534 0.0000 -0.0098", "0.0000 5.2249 0.0000", "-0.8617 0.0000 5.2606"], "supercell_matrix": [[-1, -2, -1], [1, -2, 1], [-2, 1, 1]], "nearest_image_Å": 12.5}, "run_times": ["a rough start in PBEsol or PBEsol+U, an HSE06 relaxation, and the couplings in HSE06 and then in the three other methods, in VASP (144 atoms): 10,285 s on 16 vCPUs (Intel Xeon)."]}